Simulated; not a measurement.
{"formula": "ZrCo2", "space_group": "R3m", "property": "relaxed structure and ground state", "method": {"name": "r²SCAN0", "program": "dft", "in_general": "The crystal is relaxed with density functional theory in a plane-wave PAW code, using r²SCAN0, a hybrid of r²SCAN with a quarter of exact exchange, with spin. DFT starts from a learned potential's guess (PET-MAD or PET-OMat) where that lies near the starting structure, and from the starting structure too where the guess goes far. A few collinear magnetic orders are tried wherever a moment survives, and the relaxation keeps the starting symmetry unless such an order lowers it. All this is at 0 K, for perfectly ordered crystals, without zero-point energy, spin–orbit coupling, a Hubbard U or long-range dispersion forces. Here r²SCAN relaxes each crystal first and searches its magnetic orders. r²SCAN0 then relaxes it again on a coarser k-mesh, and its energy is corrected to the usual mesh by the change that r²SCAN shows between the two. In HSE06, where we tested it, that leaves an error of about 2 meV per atom in an insulator, and up to 20 in a metal. Where both functionals give a crystal no moments and a gap of over 0.15 eV, and r²SCAN shows that the coarser mesh displaces its structure, that is corrected in the same way.", "caveats": ["In a magnetic alloy or element, r²SCAN0 has several states of the d orbitals, and one of lower symmetry may lie below this one. In our tests in HSE06 one did in four of eight such metals, by 0.04 to 0.21 eV per atom.", "The hcp Co that was compared keeps the crystal's symmetry. In our tests in HSE06, a state of its d orbitals with lower symmetry lay up to 0.11 eV per atom below that, though still above fcc Co."]}, "notes": ["In a magnetic alloy or element, r²SCAN0 has several states of the d orbitals, and one of lower symmetry may lie below this one. In our tests in HSE06 one did in four of eight such metals, by 0.04 to 0.21 eV per atom.", "r²SCAN0 began from r²SCAN's result, and ran on a coarser k-mesh. Its energy is corrected to the usual mesh by the change that r²SCAN shows between the two, which in a metal leaves it uncertain by 5 to 20 meV per atom.", "The hcp Co that was compared keeps the crystal's symmetry. In our tests in HSE06, a state of its d orbitals with lower symmetry lay up to 0.11 eV per atom below that, though still above fcc Co."], "structure": {"cell": {"a": 4.871, "c": 13.646}, "sites": [["Zr", "3a", 0, 0, 0], ["Zr", "3a", 0, 0, 0.2289], ["Co", "3a", 0, 0, 0.6124], ["Co", "9b", 0.1685, 0.8315, 0.4475]], "relaxed_in": "r²SCAN0", "starting_structure": "a measured one from the Crystallography Open Database", "before_relaxation": {"space_group": "Fd-3m", "origin_choice": 2, "cell": {"a": 6.933}, "sites": [["Zr", "8a", 0.125, 0.125, 0.125], ["Co", "16d", 0.5, 0.5, 0.5]]}}, "values": {"volume_Å3_per_atom": 15.58, "density_g_per_cm3": 7.43, "formation_energy_eV_per_atom": -0.234, "band_gap_eV": 0.0, "magnetic_order": "antiferromagnetic", "net_spin_moment_μB_per_formula_unit": 0.0, "largest_atomic_spin_moment_μB": 2.14}, "measured": ["The calculation began from the structure of COD 1532069 (Journal of Alloys and Compounds 356, 69, 2003)."], "notes_on_the_results": {"notes": ["Relaxed ZrCo₂: space group R3m, which is within 0.1 Å of space group R-3m, 6 atoms in the primitive cell, 15.58 Å³ per atom, 7.43 g/cm³", "The crystal began in space group Fd-3m with 6 atoms in the primitive cell, and lost some of that symmetry.", "Neighbours: Zr1 has 12 Co (6 at 2.89, 3 at 2.91 and 3 at 3.30 Å) and 4 Zr (1 at 3.12 and 3 at 3.15 Å). Zr2 has 12 Co (3 at 2.89, 6 at 2.90 and 3 at 3.30 Å) and 4 Zr (1 at 3.12 and 3 at 3.15 Å). Co1 has 6 Co (3 at 2.66 and 3 at 2.69 Å) and 6 Zr (3 at 2.89 and 3 at 2.91 Å) [icosahedron]. Co2 has 6 Co at 2.41 to 2.69 Å and 6 Zr (2 at 2.89, 2 at 2.90 and 2 at 3.30 Å) [icosahedron].", "Formation energy: −0.234 eV per atom, from ω-Zr (space group P6/mmm; r²SCAN0 puts this form 18 meV per atom lower than hcp Zr) and hcp Co (space group P6_3/mmc, antiferromagnetic in the lowest state that our search found in r²SCAN0, unlike the real metal).", "Magnetism: antiferromagnetic, with no net moment. Spins are parallel out to 2.46 Å, and opposed in all of the Co1–Co2 pairs at 2.66 Å and in none at 2.69 Å. The spins form (001) layers 2.3 Å apart, two up and two down. The moments within atomic spheres, whose radii are about 0.4 of each atom's shortest bond and so grow with it, are Zr2 ±0.30, Zr1 ±0.76, Co2 ±2.14, Co1 ±2.00 μB. r²SCAN puts a state with other moments lower, but this is the lowest that r²SCAN0 reached. In r²SCAN itself, the best order with opposed spins lies 47 meV per Co above parallel spins.", "r²SCAN had relaxed the crystal to 13.96 Å³ per atom.", "Band gap (r²SCAN0): none, so it is a metal."]}, "run_times": {"this_calculation": ["r²SCAN single point, 14 runs: from 4 s (6 atoms, 7×7×7 k-mesh, light settings) to 30 s (12 atoms, 256 k-points, spin-polarised, light settings) on 4 vCPUs, summing to 2.6 min.", "r²SCAN single point, 2 runs (12 atoms, 500 k-points, spin-polarised): 22 to 24 s each on 16 vCPUs (AMD EPYC).", "r²SCAN relaxation (6 atoms, 8×8×8 k-mesh, spin-polarised, 5 steps): 13 s on 4 vCPUs (AMD EPYC).", "r²SCAN relaxation, 3 runs (spin-polarised): from 11 s (6 atoms, 432 k-points, 2 steps) to 44 s (12 atoms, 256 k-points, 8 steps) on 16 vCPUs, summing to 82 s.", "r²SCAN single point (6 atoms, 7×7×7 k-mesh, spin-polarised, light settings): 6 s on 4 vCPUs (AMD EPYC).", "r²SCAN0 single point, 6 runs (spin-polarised): from 89 s (6 atoms, 128 k-points) to 19 min (12 atoms, 64 k-points) on 16 vCPUs, summing to 35 min.", "r²SCAN0 relaxation, 3 runs (spin-polarised): from 4.0 min (6 atoms, 128 k-points, 4 steps) to 43 min (12 atoms, 64 k-points, 9 steps) on 16 vCPUs, summing to 55 min.", "Together these used 25 vCPU-hours."]}}